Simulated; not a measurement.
{"formula": "Ti4TaB6", "space_group": "Cmmm", "property": "plasma frequency and Fermi velocity", "method": {"name": "r²SCAN", "program": "The DFT code and BoltzTraP2 26.3.1", "known_error": "In our tests on 28 metals, its plasma frequencies missed the measured ones by 13% in the median and were mostly too high, most of all in the magnets Fe and FeSn, at 1.7 and 2.6 times the measured."}, "notes": ["BoltzTraP2 interpolated the bands from 417 irreducible k-points. The sums over the Fermi surface are at 300 K, without spin–orbit coupling. The plasma frequency is Drude's, unscreened. All electrons are taken to have one mean free path λ, which isn't calculated. Correlations that make electrons heavier are left out."], "values": {"plasma_frequency_eV": 3.8, "rms_fermi_velocity_1e5_m_per_s": 3.67, "resistivity_times_mean_free_path_1e-16_ohm_m2": 13.5, "lowest_plasma_frequency_eV": 2.71, "highest_plasma_frequency_eV": 5.13, "resistivity_times_mean_free_path_along_best_axis_1e-16_ohm_m2": 7.6, "resistivity_times_mean_free_path_along_worst_axis_1e-16_ohm_m2": 24.4}, "structure": {"cell": {"a": 3.05, "b": 22.283, "c": 3.278}, "sites": [["Ti", "4i", 0, 0.3848, 0], ["Ti", "4j", 0, 0.1949, 0.5], ["Ta", "2a", 0, 0, 0], ["B", "4i", 0, 0.2719, 0], ["B", "4j", 0, 0.0832, 0.5], ["B", "4j", 0, 0.4591, 0.5]], "relaxed_in": "r²SCAN", "starting_structure": "a calculated one from the Open Quantum Materials Database"}, "ground_state": {"method": "r²SCAN", "program": "dft", "energy_above_hull_meV_per_atom": 41, "magnetic_order": "none"}, "notes_on_the_results": {"notes": ["The plasma frequency is 5.13 eV along a, 3.12 along c and 2.71 along b, with a root mean square of 3.80. On their own k-mesh, these sums have 0.42 states per eV and atom at the Fermi level.", "The resistivity times λ is 7.60 × 10⁻¹⁶ Ω m² along a, 20.0 along c and 24.4 along b, with a harmonic mean of 13.5."]}, "run_times": {"this_property": ["r²SCAN single point with band energies, 3 runs (11 atoms, 560 k-points): from 8 s (bands at 128 k-points) to 10 s (bands at 320 k-points) on 16 vCPUs (AMD EPYC), summing to 26 s.", "BoltzTraP2, band interpolation and Boltzmann transport, 2 runs (11 atoms, 6 bands): 4 s (128 irreducible k-points) and 6 s (417 irreducible k-points) on 4 vCPUs (AMD EPYC).", "Together these used 7.6 vCPU-minutes."]}}